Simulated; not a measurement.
{"formula": "Fe2CoP", "space_group": "I-4", "property": "Bader charges", "method": {"name": "r²SCAN, with Bader's analysis of the density", "program": "our DFT code", "known_error": "In our tests on over 100 crystals, our DFT code's and VASP's mean charges of an element differed by 0.01 e in the median, and by about 0.3 e at most, in perchlorates, where our DFT code's match a calculation with all the electrons."}, "notes": ["Sites are numbered by element in the order of the structure's list, and are given only where an element's atoms differ by 0.05 e or more.", "A Bader charge is not an oxidation state: in a salt it's usually smaller, and in an alloy it also counts how the atoms share the space.", "Our own script averages the atoms' charges, and gives any maximum of the density on a bond between two like atoms of a non-metal or metalloid to those atoms.", "Electrons between the atoms, as in an electride, count as an atom's unless the density has a maximum there.", "The remaining notes are on the crystal's structure and ground state.", "r²SCAN puts the magnetic metals Cr, Fe and Co too low in energy beside many of their compounds, so one that has been made can seem unstable, most of all where that element is among its competing phases.", "r²SCAN can give a metal moments that are too large, or that the real one lacks, and can choose the wrong order."], "values": {"mean_charges_e": {"Fe": 0.42, "Co": 0.04, "P": -0.88}, "charges_of_unlike_sites_e": {"Fe1": 0.46, "Fe2": 0.38}, "mean_basin_volumes_Å3": {"Fe": 10.3, "Co": 10.7, "P": 13.5}}, "structure": {"cell": {"a": 8.991, "c": 4.425}, "sites": [["Fe", "8g", 0.0409, 0.1342, 0.2386], ["Fe", "8g", 0.0761, 0.6111, 0.0278], ["Co", "8g", 0.1636, 0.7211, 0.4953], ["P", "8g", 0.0551, 0.2114, 0.738]], "relaxed_in": "r²SCAN", "starting_structure": "a calculated one from the Alexandria database"}, "ground_state": {"method": "r²SCAN", "program": "our DFT code", "energy_above_hull_meV_per_atom": 70, "magnetic_order": "ferromagnetic"}, "run_times": {"this_property": ["Our DFT code, r²SCAN single point with Bader charges (16 atoms, 648 k-points, spin-polarised): 64 s on 16 vCPUs (AMD EPYC)."]}}